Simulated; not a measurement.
{"formula": "BaSrAuGa", "space_group": "Amm2", "property": "relaxed structure and formation energy", "method": {"name": "r²SCAN", "program": "our DFT code", "known_error": "On alloys and other crystals with few anions or none in our tests, it missed measured formation enthalpies by 0.05 eV per atom and volumes by 1.5% on average. Its competing phases and elements may have used any of our builds. Put on one zero, their energies agreed within 0.13 meV per atom in nine of ten, but about one magnetic run in fifty ended in another state."}, "notes": ["A learned potential took the relaxation's first steps, and DFT finished it. No distortion of lower symmetry was looked for, except any that an order of spins or orbitals brings, so the crystal may be unstable against one.", "The values with spin–orbit coupling rest on a further run, with no atom moved. All the others leave it out. In our tests on six compounds, our DFT code and VASP differed by 0.01 eV per atom on average in the coupling's effect on the formation energy.", "The hull is built from a list of measured and predicted phases of these elements, in the same method. Most of those were relaxed by a learned potential and then loosely by DFT, which in a few left the potential's cell as it was.", "In our tests the cohesive energies of 22 transition metals missed by 0.4 eV per atom on average, and a compound carries its elements' errors in proportion.", "The states at the Fermi level are averaged over about 0.1 eV.", "The formation energy is relative to bcc Ba, fcc Sr (ferromagnetic in r²SCAN, unlike the real metal; the moments lower that metal by about 8 meV per Sr atom), fcc Au and α-Ga.", "Our list of phases has no other structure of this formula, so none was compared."], "structure": {"cell": {"a": 4.671, "b": 4.936, "c": 11.295}, "sites": [["Ba", "2a", 0, 0, 0], ["Sr", "2b", 0.5, 0, 0.2905], ["Au", "2b", 0.5, 0, 0.5987], ["Ga", "2a", 0, 0, 0.7016]], "relaxed_in": "r²SCAN", "before_relaxation": {"source": "a calculated one from the Alexandria database", "space_group": "Amm2", "cell": {"a": 4.647, "b": 4.954, "c": 11.604}, "sites": [["Ba", "2a", 0, 0, 0], ["Sr", "2b", 0.5, 0, 0.2889], ["Au", "2b", 0.5, 0, 0.5941], ["Ga", "2a", 0, 0, 0.7052]]}}, "values": {"formation_energy_eV_per_atom": -0.581, "energy_above_hull_meV_per_atom": 74, "cohesive_energy_eV_per_atom": 3.1, "band_gap_eV": 0.0, "states_at_fermi_level_per_eV_per_atom": 0.78, "unenhanced_sommerfeld_coefficient_mJ_per_K2_per_mol_of_atoms": 1.83, "density_g_per_cm3": 6.27, "volume_Å3_per_atom": 32.55, "magnetic_order": "none", "formation_energy_with_spin_orbit_eV_per_atom": -0.592, "band_gap_with_spin_orbit_eV": 0.0, "states_at_fermi_level_with_spin_orbit_per_eV_per_atom": 0.78, "dimensions_of_bonding": 3, "is_polar": true, "nearest_neighbours_Å": {"Au–Ga": 2.61, "Sr–Au": 3.28, "Ba–Ga": 3.36}, "neighbours": {"Ba": "3 Ga (2 at 3.36 and 1 at 3.37 Å), 4 Au at 3.58 Å and 6 Sr (2 at 4.03 and 4 at 4.14 Å)", "Sr": "3 Au (2 at 3.28 and 1 at 3.48 Å), 4 Ga at 3.54 Å and 6 Ba (2 at 4.03 and 4 at 4.14 Å)", "Au": "2 Ga at 2.61 Å (127° apart), 3 Sr (2 at 3.28 and 1 at 3.48 Å) and 4 Ba at 3.58 Å", "Ga": "2 Au at 2.61 Å (127° apart), 3 Ba (2 at 3.36 and 1 at 3.37 Å) and 4 Sr at 3.54 Å"}, "lowest_mixture_of_other_formulas": [{"formula": "SrAu", "space_group": "P2_1/m", "share_of_atoms": 0.5, "formation_energy_eV_per_atom": -0.822, "structure_is_from": "the Materials Project"}, {"formula": "Ba8Ga7", "space_group": "P2_13", "share_of_atoms": 0.288, "formation_energy_eV_per_atom": -0.468, "structure_is_from": "the Materials Project"}, {"formula": "Ba5Ga6", "space_group": "P6_3/mcm", "share_of_atoms": 0.211, "formation_energy_eV_per_atom": -0.515, "structure_is_from": "the Materials Project"}], "energy_above_that_mixture_meV_per_atom": 74}, "notes_on_the_results": {"notes": ["No moments survive from a start with parallel spins."]}, "run_times": {"relaxation_and_ground_state": ["The learned potential PET-MAD, first guess at the structure, which DFT may not use (4 atoms): 12 s on 4 vCPUs (AMD EPYC).", "Our DFT code, r²SCAN single point, 3 runs (4 atoms): from 9 s (256 k-points, light settings) to 15 s (256 k-points, spin-polarised, light settings) on 4 vCPUs (AMD EPYC), summing to 39 s.", "Our DFT code, r²SCAN relaxation (4 atoms, 288 k-points, 6 steps): 25 s on 4 vCPUs (AMD EPYC).", "Our DFT code, r²SCAN relaxation (4 atoms, 1,512 k-points, 7 steps): 29 s on 16 vCPUs (AMD EPYC).", "Our DFT code, r²SCAN single point with band energies (4 atoms, 320 k-points, bands at 284 k-points): 26 s on 4 vCPUs (AMD EPYC).", "Our DFT code, r²SCAN single point with density of states (4 atoms, 1,296 k-points): 46 s on 4 vCPUs (AMD EPYC).", "Our DFT code, r²SCAN+SOC single point with density of states (4 atoms, 1,296 k-points): 38 s on 16 vCPUs (AMD EPYC).", "Together these used 28 vCPU-minutes."]}}